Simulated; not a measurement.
{"material": "RuZn₃ on α-Ga₂O₃(0001)", "family": "contacts to zinc oxide and gallium oxide", "design": {"semiconductor": "alpha-Ga2O3", "face": "(0001)", "contact": "RuZn3"}, "name": "RuZn₃ on α-Ga₂O₃(0001)", "semiconductor": "alpha-Ga2O3", "semiconductor_face": "(0001)", "contact": "RuZn3", "contact_structure": "relaxed from COD 7007706", "contact_space_group": "I4/mmm", "spin": "none, so any magnetic order is left out", "terminating_element": null, "segregated_element": null, "method": "Periodic cells of alternating semiconductor and contact, each with two interfaces and its own orientation of the contact, which takes the strain. The learned potential PET-MAD chose each cell's endings and arrangement. Our DFT code then relaxed all but the semiconductor's middle in r²SCAN (PAW, 480 eV). A barrier joins r²SCAN's Fermi level to the bulk's HSE06 band edges through the electrostatic potential in that middle, with spin–orbit coupling in the valence edge. It and the interface energy are means of the cell's two interfaces. The interface energy is against the bulk semiconductor and the strained contact, whose strain energy is the learned potential's, at the chemical potentials given, which are in the middle of any range that is left free, and against the pure element for any added atoms. That with no reservoir has each cell at the potentials that favour it least, of those that the two crystals allow. A relaxation has settled once its forces are under 0.12 eV/Å and the next step promises under 0.03 eV, or once they are under 0.35 eV/Å and two steps have gained under 0.03 eV.", "check_against_measurements": {"summary": "This method failed its comparison with measurements on such contacts. Against published electron barriers of 28 contacts on ZnO and β-Ga₂O₃, it was 0.57 eV off (root mean square), and 0.28 eV too low on average. The difference between two contacts was 0.75 eV off, which is worse than the 0.25 eV of predicting none, as it makes barriers vary with the metal far more than measured ones do. Compounds and interface energies are unchecked. That comparison came before the search was made to favour stoichiometric faces, and a rerun of most of its cases was still worse than predicting none. The calculated gaps of ZnO and β-Ga₂O₃ are only 2.50 and 4.19 eV, against a measured 3.35 (as quoted in Allen's thesis, University of Canterbury, 2008) and 4.88 (as quoted by Mock et al., Physical Review B 96, 245205, 2017), so hole barriers are probably too low. So these values are this method's, and aren't known to be a real contact's.", "properties": {}}, "notes": ["with one cell, the barrier is that of the arrangement found, and another search could give a different one", "every interface is clean and at 0 K; the search lets the outer 3 to 4 Å of each crystal mix, which for a reactive metal can take up most or all of the contact, as that may be only 11 Å thick", "the search is short and can miss the lowest arrangement, and the barriers have no image lowering or band bending", "the k-mesh is shifted to leave out the zone's centre, so states at a band's very edge aren't sampled; a negative barrier means that the Fermi level lies in the band, and its size is rough", "VASP supplied the band edges' small steps from the k-mesh to the true extrema, and the spin–orbit shift", "in choosing the cells, any more or less O than a stoichiometric face has was priced at whichever end of the semiconductor's range of chemical potentials favours it least"], "electron_barrier_eV": 1.04, "hole_barrier_eV": 3.58, "hse06_band_gap_eV": 4.62, "interface_energy_J_per_m2": 0.6, "interface_energy_with_no_reservoir_J_per_m2": 1.72, "values_are": "means over the cells", "cells_without_a_result": 0, "barrier_standard_error_eV": 0.27, "barrier_standard_error_is": "from the 0.27 eV by which such a contact's cells usually scatter", "chemical_potentials_against_the_elements_eV": {"Ga": -2.59, "O": -1.72, "Ru": -0.34, "Zn": -0.11}, "cells": [{"contact_face": "(001)", "contact_strains_percent": [-2.2, -5.9], "area_angstrom2": 64.5, "formula": "Ga51O81Ru15Zn56", "electron_barrier_eV": 1.04, "hole_barrier_eV": 3.58, "interface_energy_J_per_m2": 0.6, "rough_electron_barriers_at_the_semiconductors_upper_and_lower_faces_from_the_field_in_its_middle_eV": [1.29, 0.79], "k_mesh": [6, 2, 1], "largest_force_eV_per_angstrom": 0.094, "relaxation_settled": true, "thickest_mixed_layer_angstrom": 0.0, "contact_atoms": 71, "contact_atoms_over_3.6_angstrom_from_the_semiconductors": 43, "structure_from_the_learned_potential": {"lattice_angstrom": [[4.984, 0.0, 0.0], [-2.492, 12.95, 0.0], [2.426, -4.733, 34.934]], "species": ["Ru", "Ru", "Ru", "Ru", "Zn", "Zn", "Zn", "Zn", "Ru", "Zn", "Zn", "Zn", "Zn", "Zn", "Zn", "Zn", "Zn", "Zn", "Zn", "Zn", "Zn", "Zn", "Ga", "Ga", "Ga", "O", "O", "O", "O", "O", "O", "O", "O", "O", "Ga", "Ga", "Ga", "Ga", "Ga", "Ga", "O", "O", "O", "O", "O", "O", "O", "O", "O", "Ga", "Ga", "Ga", "Ga", "Ga", "Ga", "O", "O", "O", "O", "O", "O", "O", "O", "O", "Ga", "Ga", "Ga", "Ga", "Ga", "Ga", "O", "O", "O", "O", "O", "O", "O", "O", "O", "Ga", "Ga", "Ga", "Ga", "Ga", "Ga", "O", "O", "O", "O", "O", "O", "O", "O", "O", "Ga", "Ga", "Ga", "Ga", "Ga", "Ga", "O", "O", "O", "O", "O", "O", "O", "O", "O", "Ga", "Ga", "Ga", "Ga", "Ga", "Ga", "O", "O", "O", "O", "O", "O", "O", "O", "O", "Ga", "Ga", "Ga", "Ga", "Ga", "Ga", "O", "O", "O", "O", "O", "O", "O", "O", "O", "Ga", "Ga", "Ga", "Ga", "Ga", "Ga", "O", "O", "O", "O", "O", "O", "O", "O", "O", "Zn", "Zn", "Zn", "Zn", "Zn", "Zn", "Zn", "Zn", "Zn", "Zn", "Zn", "Ru", "Zn", "Ru", "Ru", "Zn", "Zn", "Ru", "Ru", "Zn", "Zn", "Zn", "Zn", "Zn", "Zn", "Zn", "Zn", "Zn", "Zn", "Zn", "Zn", "Zn", "Zn", "Zn", "Ru", "Ru", "Ru", "Ru", "Ru", "Zn", "Zn", "Zn", "Zn", "Zn", "Zn", "Zn", "Zn", "Zn", "Zn"], "cartesian_positions_angstrom": [[2.377, 1.299, -14.453], [1.667, 11.502, -14.472], [-0.072, 3.607, -14.408], [2.339, 6.456, -14.4], [-0.166, 6.368, -14.356], [-0.805, 11.743, -14.292], [2.418, 3.836, -14.312], [1.898, 8.95, -14.28], [-0.586, 9.02, -14.232], [-0.1, 0.983, -14.121], [1.166, 5.036, -12.451], [-1.965, 10.474, -12.531], [3.659, 5.109, -12.445], [0.606, 12.843, -12.372], [3.661, 2.522, -12.3], [0.804, 7.612, -12.295], [1.137, 2.419, -12.276], [0.546, 10.353, -12.189], [3.266, 7.726, -12.166], [-0.012, 5.809, -10.379], [2.506, 1.419, -10.351], [2.39, 10.014, -10.31], [-0.013, 11.487, -9.797], [0.012, 2.826, -9.783], [2.497, 7.219, -9.747], [1.672, 0.084, -9.074], [-0.78, 4.397, -9.087], [1.564, 5.738, -9.05], [-0.968, 10.037, -9.034], [1.7, 11.411, -8.986], [4.033, 1.407, -8.989], [1.733, 2.767, -8.991], [-0.757, 7.084, -8.971], [1.693, 8.726, -8.933], [2.509, 4.315, -8.155], [2.489, 12.933, -8.129], [-0.025, 8.639, -8.098], [0.01, 5.758, -7.562], [2.495, 1.447, -7.549], [2.473, 10.069, -7.536], [3.254, 5.623, -6.772], [0.977, 4.315, -6.776], [-1.738, 11.633, -6.757], [0.762, 1.306, -6.756], [3.456, 0.002, -6.75], [3.261, 3.009, -6.759], [0.758, 7.311, -6.738], [-1.522, 8.635, -6.738], [0.744, 9.948, -6.731], [2.491, 7.186, -5.896], [-0.007, 11.516, -5.893], [0.008, 2.88, -5.903], [2.499, 4.314, -5.306], [0.0, 8.633, -5.279], [4.98, 0.003, -5.292], [-0.749, 4.191, -4.507], [1.735, 5.88, -4.507], [-0.98, 7.186, -4.502], [1.739, 8.504, -4.495], [-0.762, 10.204, -4.496], [1.514, 11.508, -4.502], [-0.757, 12.823, -4.501], [4.224, 1.573, -4.505], [1.517, 2.874, -4.512], [0.0, 5.755, -3.657], [2.492, 10.072, -3.657], [2.492, 1.439, -3.657], [2.492, 7.194, -3.064], [0.0, 11.511, -3.064], [0.0, 2.878, -3.064], [3.249, 8.761, -2.24], [0.757, 7.066, -2.24], [3.471, 5.755, -2.24], [3.249, 0.128, -2.24], [-1.736, 11.382, -2.24], [0.979, 10.072, -2.24], [0.757, 4.445, -2.24], [3.249, 2.75, -2.24], [0.979, 1.439, -2.24], [0.0, 8.633, -1.417], [0.0, 0.0, -1.417], [2.492, 4.316, -1.417], [0.0, 5.755, -0.823], [2.492, 10.072, -0.823], [2.492, 1.439, -0.823], [1.736, 5.627, 0.0], [-0.757, 7.322, 0.0], [1.513, 8.633, 0.0], [-0.757, 9.944, 0.0], [1.736, 11.639, 0.0], [-0.979, 12.95, 0.0], [4.228, 1.311, 0.0], [1.736, 3.006, 0.0], [4.005, 4.316, 0.0], [2.492, 7.194, 0.823], [0.0, 11.511, 0.823], [0.0, 2.878, 0.823], [0.0, 8.633, 1.417], [2.492, 12.95, 1.417], [2.492, 4.316, 1.417], [0.757, 10.2, 2.24], [3.249, 8.505, 2.24], [0.979, 7.194, 2.24], [0.757, 1.567, 2.24], [0.757, 12.821, 2.24], [-1.513, 11.511, 2.24], [3.249, 5.884, 2.24], [0.757, 4.188, 2.24], [3.471, 2.878, 2.24], [2.492, 10.072, 3.064], [2.492, 1.439, 3.064], [0.0, 5.755, 3.064], [2.492, 7.194, 3.657], [0.0, 11.511, 3.657], [0.0, 2.878, 3.657], [-0.753, 7.066, 4.498], [1.744, 8.762, 4.496], [-0.984, 10.074, 4.498], [1.734, 11.377, 4.492], [1.743, 0.131, 4.503], [4.006, 1.437, 4.498], [1.734, 2.74, 4.489], [-0.755, 4.45, 4.491], [1.507, 5.762, 4.495], [0.007, 8.638, 5.252], [2.493, 12.944, 5.256], [2.487, 4.314, 5.24], [2.496, 10.07, 5.924], [2.493, 1.436, 5.923], [-0.005, 5.764, 5.922], [0.945, 4.298, 6.729], [3.272, 2.985, 6.736], [0.759, 9.978, 6.736], [-1.708, 11.635, 6.735], [3.242, 5.674, 6.742], [-1.543, 8.606, 6.759], [0.962, 12.936, 6.769], [0.762, 1.354, 6.772], [0.785, 7.314, 6.768], [-0.01, 2.884, 7.702], [0.006, 11.519, 7.7], [2.491, 7.195, 7.711], [2.477, 4.324, 7.965], [-2.47, 12.944, 8.001], [-0.003, 8.644, 7.991], [-0.651, 10.132, 9.01], [4.06, 4.125, 9.008], [1.528, 3.101, 9.113], [1.818, 5.809, 9.057], [1.627, 8.526, 9.101], [1.574, 11.654, 9.12], [-0.86, 12.749, 9.088], [4.411, 1.463, 9.144], [-0.912, 7.313, 9.126], [1.151, 1.436, 10.215], [0.607, 4.55, 10.219], [0.726, 7.24, 10.355], [-1.646, 11.289, 10.314], [0.876, 10.208, 10.348], [3.431, 0.141, 10.421], [3.365, 2.86, 10.423], [3.196, 8.546, 10.418], [3.199, 5.727, 10.492], [1.773, 4.032, 12.425], [-0.043, 1.791, 12.432], [2.457, 1.49, 12.467], [-0.208, 11.936, 12.449], [-0.462, 9.433, 12.471], [-0.723, 4.373, 12.487], [-0.684, 6.906, 12.525], [2.025, 9.389, 12.514], [2.293, 12.029, 12.56], [1.803, 6.722, 12.572], [0.516, 5.499, 14.539], [3.329, 2.932, 14.474], [0.951, 10.731, 14.529], [3.136, 8.097, 14.539], [1.161, 0.344, 14.517], [3.007, 5.485, 14.554], [0.838, 2.919, 14.565], [-1.541, 10.692, 14.52], [0.65, 8.125, 14.511], [3.653, 0.384, 14.554], [1.744, 6.831, 16.502], [-0.651, 4.171, 16.514], [2.397, 11.987, 16.504], [-0.436, 9.399, 16.479], [2.311, 1.676, 16.521], [1.834, 4.25, 16.641], [4.815, 1.609, 16.689], [2.052, 9.411, 16.625], [-0.754, 6.776, 16.662], [-0.084, 12.017, 16.666], [3.134, 8.117, 18.538], [0.506, 5.517, 18.616], [1.103, 0.344, 18.614], [1.042, 10.69, 18.582], [3.338, 2.933, 18.58], [0.636, 8.128, 18.571], [2.969, 5.485, 18.596], [3.587, 0.334, 18.63], [-1.44, 10.684, 18.537], [0.864, 2.982, 18.63]]}, "structure_relaxed_in_r2scan": {"lattice_angstrom": [[4.984, 0.0, 0.0], [-2.492, 12.95, 0.0], [2.401, -4.714, 34.951]], "species": ["Ru", "Ru", "Ru", "Ru", "Zn", "Zn", "Zn", "Zn", "Ru", "Zn", "Zn", "Zn", "Zn", "Zn", "Zn", "Zn", "Zn", "Zn", "Zn", "Zn", "Zn", "Zn", "Ga", "Ga", "Ga", "O", "O", "O", "O", "O", "O", "O", "O", "O", "Ga", "Ga", "Ga", "Ga", "Ga", "Ga", "O", "O", "O", "O", "O", "O", "O", "O", "O", "Ga", "Ga", "Ga", "Ga", "Ga", "Ga", "O", "O", "O", "O", "O", "O", "O", "O", "O", "Ga", "Ga", "Ga", "Ga", "Ga", "Ga", "O", "O", "O", "O", "O", "O", "O", "O", "O", "Ga", "Ga", "Ga", "Ga", "Ga", "Ga", "O", "O", "O", "O", "O", "O", "O", "O", "O", "Ga", "Ga", "Ga", "Ga", "Ga", "Ga", "O", "O", "O", "O", "O", "O", "O", "O", "O", "Ga", "Ga", "Ga", "Ga", "Ga", "Ga", "O", "O", "O", "O", "O", "O", "O", "O", "O", "Ga", "Ga", "Ga", "Ga", "Ga", "Ga", "O", "O", "O", "O", "O", "O", "O", "O", "O", "Ga", "Ga", "Ga", "Ga", "Ga", "Ga", "O", "O", "O", "O", "O", "O", "O", "O", "O", "Zn", "Zn", "Zn", "Zn", "Zn", "Zn", "Zn", "Zn", "Zn", "Zn", "Zn", "Ru", "Zn", "Ru", "Ru", "Zn", "Zn", "Ru", "Ru", "Zn", "Zn", "Zn", "Zn", "Zn", "Zn", "Zn", "Zn", "Zn", "Zn", "Zn", "Zn", "Zn", "Zn", "Zn", "Ru", "Ru", "Ru", "Ru", "Ru", "Zn", "Zn", "Zn", "Zn", "Zn", "Zn", "Zn", "Zn", "Zn", "Zn"], "cartesian_positions_angstrom": [[2.392, 1.33, -14.411], [1.767, 11.533, -14.433], [-0.082, 3.65, -14.39], [2.289, 6.51, -14.366], [-0.211, 6.368, -14.361], [-0.711, 11.747, -14.282], [2.411, 3.868, -14.347], [1.985, 9.002, -14.277], [-0.496, 9.02, -14.163], [-0.075, 1.037, -14.101], [1.153, 5.072, -12.465], [-1.862, 10.477, -12.481], [3.626, 5.071, -12.461], [0.673, 12.881, -12.39], [3.638, 2.542, -12.303], [0.82, 7.644, -12.311], [1.131, 2.512, -12.273], [0.668, 10.401, -12.186], [3.295, 7.654, -12.151], [-0.025, 5.824, -10.379], [2.476, 1.441, -10.355], [2.374, 10.001, -10.294], [-0.018, 11.483, -9.822], [0.003, 2.805, -9.81], [2.498, 7.226, -9.751], [1.667, 0.085, -9.051], [-0.769, 4.394, -9.059], [1.553, 5.751, -9.0], [-0.98, 10.044, -8.99], [1.683, 11.404, -8.932], [4.011, 1.402, -8.952], [1.718, 2.76, -8.938], [-0.759, 7.078, -8.92], [1.689, 8.729, -8.89], [2.511, 4.314, -8.16], [2.481, 12.93, -8.123], [-0.033, 8.64, -8.085], [0.015, 5.757, -7.571], [2.49, 1.445, -7.56], [2.468, 10.074, -7.54], [3.258, 5.617, -6.744], [0.977, 4.32, -6.744], [-1.745, 11.634, -6.724], [0.759, 1.3, -6.729], [3.45, 0.008, -6.716], [3.257, 3.007, -6.732], [0.753, 7.31, -6.699], [-1.527, 8.642, -6.706], [0.744, 9.944, -6.696], [2.492, 7.182, -5.898], [-0.01, 11.517, -5.892], [0.007, 2.881, -5.907], [2.498, 4.313, -5.315], [0.001, 8.632, -5.28], [4.978, 0.005, -5.297], [-0.755, 4.188, -4.486], [1.739, 5.878, -4.487], [-0.982, 7.19, -4.481], [1.735, 8.502, -4.473], [-0.761, 10.204, -4.477], [1.513, 11.513, -4.48], [-0.762, 12.82, -4.48], [4.226, 1.572, -4.486], [1.516, 2.876, -4.492], [0.0, 5.755, -3.657], [2.492, 10.072, -3.657], [2.492, 1.439, -3.657], [2.492, 7.194, -3.064], [0.0, 11.511, -3.064], [0.0, 2.878, -3.064], [3.249, 8.761, -2.24], [0.757, 7.066, -2.24], [3.471, 5.755, -2.24], [3.249, 0.128, -2.24], [-1.736, 11.382, -2.24], [0.979, 10.072, -2.24], [0.757, 4.445, -2.24], [3.249, 2.75, -2.24], [0.979, 1.439, -2.24], [0.0, 8.633, -1.417], [0.0, 0.0, -1.417], [2.492, 4.316, -1.417], [0.0, 5.755, -0.823], [2.492, 10.072, -0.823], [2.492, 1.439, -0.823], [1.736, 5.627, 0.0], [-0.757, 7.322, 0.0], [1.513, 8.633, 0.0], [-0.757, 9.944, 0.0], [1.736, 11.639, 0.0], [-0.979, 12.95, 0.0], [4.228, 1.311, 0.0], [1.736, 3.006, 0.0], [4.005, 4.316, 0.0], [2.492, 7.194, 0.823], [0.0, 11.511, 0.823], [0.0, 2.878, 0.823], [0.0, 8.633, 1.417], [2.492, 12.95, 1.417], [2.492, 4.316, 1.417], [0.757, 10.2, 2.24], [3.249, 8.505, 2.24], [0.979, 7.194, 2.24], [0.757, 1.567, 2.24], [0.757, 12.821, 2.24], [-1.513, 11.511, 2.24], [3.249, 5.884, 2.24], [0.757, 4.188, 2.24], [3.471, 2.878, 2.24], [2.492, 10.072, 3.064], [2.492, 1.439, 3.064], [0.0, 5.755, 3.064], [2.492, 7.194, 3.657], [0.0, 11.511, 3.657], [0.0, 2.878, 3.657], [-0.748, 7.068, 4.475], [1.74, 8.762, 4.475], [-0.984, 10.07, 4.477], [1.735, 11.381, 4.47], [1.74, 0.128, 4.484], [4.006, 1.426, 4.476], [1.735, 2.74, 4.46], [-0.76, 4.45, 4.466], [1.508, 5.758, 4.467], [0.006, 8.637, 5.264], [2.494, 12.94, 5.271], [2.486, 4.311, 5.244], [2.496, 10.062, 5.926], [2.488, 1.426, 5.919], [-0.001, 5.764, 5.924], [0.957, 4.296, 6.682], [3.27, 2.974, 6.688], [0.76, 9.977, 6.71], [-1.724, 11.632, 6.713], [3.245, 5.673, 6.713], [-1.536, 8.599, 6.725], [0.953, 12.93, 6.763], [0.749, 1.333, 6.733], [0.793, 7.312, 6.745], [-0.007, 2.868, 7.685], [-0.01, 11.52, 7.708], [2.502, 7.192, 7.73], [2.483, 4.319, 7.953], [-2.486, 12.929, 8.018], [-0.002, 8.638, 7.989], [-0.667, 10.142, 8.94], [4.071, 4.086, 8.93], [1.507, 3.087, 9.027], [1.837, 5.79, 9.036], [1.624, 8.51, 9.071], [1.564, 11.652, 9.157], [-0.878, 12.73, 9.06], [4.428, 1.447, 9.135], [-0.918, 7.326, 9.099], [1.227, 1.452, 10.186], [0.567, 4.508, 10.185], [0.748, 7.174, 10.339], [-1.659, 11.262, 10.322], [0.808, 10.16, 10.336], [3.481, 0.178, 10.487], [3.41, 2.877, 10.457], [3.187, 8.497, 10.47], [3.159, 5.728, 10.566], [1.858, 4.116, 12.416], [-0.071, 1.798, 12.434], [2.412, 1.541, 12.473], [-0.212, 11.991, 12.482], [-0.495, 9.493, 12.461], [-0.618, 4.416, 12.474], [-0.656, 6.949, 12.554], [1.997, 9.463, 12.536], [2.294, 12.04, 12.598], [1.828, 6.851, 12.596], [0.575, 5.569, 14.565], [3.358, 2.988, 14.458], [0.938, 10.78, 14.579], [3.148, 8.135, 14.591], [1.125, 0.386, 14.547], [3.062, 5.538, 14.569], [0.862, 2.981, 14.584], [-1.548, 10.71, 14.572], [0.659, 8.194, 14.549], [3.614, 0.435, 14.586], [1.769, 6.882, 16.51], [-0.623, 4.226, 16.501], [2.359, 12.044, 16.513], [-0.421, 9.433, 16.511], [2.312, 1.736, 16.502], [1.864, 4.302, 16.711], [4.812, 1.669, 16.746], [2.066, 9.465, 16.68], [-0.728, 6.828, 16.741], [-0.128, 12.055, 16.722], [3.154, 8.169, 18.598], [0.546, 5.567, 18.638], [1.062, 0.386, 18.626], [1.029, 10.73, 18.623], [3.342, 2.991, 18.579], [0.661, 8.179, 18.606], [3.007, 5.537, 18.646], [3.547, 0.397, 18.648], [-1.457, 10.723, 18.571], [0.87, 3.031, 18.681]]}}], "notes_on_the_results": {"notes": ["the search could add or remove atoms at the chemical potentials given, as if from a reservoir, and the interface energy includes what that gained; had the two crystals been their only source, with pure elements left over, the same cells would give 1.72 J/m², or less if those elements reacted in turn"]}, "run_times": ["structure search with the learned potential PET-MAD (203 atoms): 1,668 s on 16 vCPUs (AMD EPYC).", "r²SCAN relaxation in our DFT code (203 atoms): 597 s on 16 vCPUs (AMD EPYC).", "r²SCAN single point in our DFT code (203 atoms): 778 s on 16 vCPUs (AMD EPYC)."]}